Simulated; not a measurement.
{"formula": "MgB9N", "space_group": "R-3m", "property": "Raman spectrum", "method": {"name": "harmonic modes at Γ, from force constants, Born charges and Raman tensors by perturbation theory in r²SCAN, with Placzek's formula for a powder's areas at 532 nm and 300 K, off resonance", "program": "The DFT code, with our own scripts for the modes, their symmetries and their areas", "known_error": "In our tests on 40 insulators, half of 110 measured Raman lines were met within 1.4%, and nine in ten within 7%; the line of largest area was the one that is measured strongest in 8 of 10 crystals (whose spectra we took from memory), and no efficiency was set against a measured one."}, "notes": ["Strongest means of largest area. Widths aren't calculated, and a narrow line may stand taller.", "The remaining notes are on the crystal's structure and ground state.", "The gap in r²SCAN is typically 20 to 30% too narrow, by our tests."], "caution": "Some of these results are doubtful; see the notes after them.", "structure": {"cell": {"a": 5.478, "c": 19.987}, "sites": [["Mg", "6c", 0, 0, 0.1959], ["B", "18h", 0.1059, 0.8941, 0.5361], ["B", "18h", 0.1078, 0.8922, 0.0676], ["B", "18h", 0.1562, 0.8438, 0.6827], ["N", "6c", 0, 0, 0.3004]], "relaxed_in": "r²SCAN", "starting_structure": "a measured one from the Crystallography Open Database"}, "values": {"lines_allowed_by_symmetry": 19, "strongest_line_cm-1": 1210, "strongest_line_percent_of_area": 48, "strongest_line_efficiency_1e-9_per_cm_per_sr": 2400, "total_efficiency_1e-9_per_cm_per_sr": 5100, "lines": [{"frequency_cm-1": 172, "symmetry": "Eg", "area_percent_of_strongest": "<1", "kinetic_energy_and_motion": "Mg 89%"}, {"frequency_cm-1": 241, "symmetry": "A1g", "area_percent_of_strongest": "<1", "kinetic_energy_and_motion": "Mg 87%"}, {"frequency_cm-1": 286, "symmetry": "Eg", "area_percent_of_strongest": 4, "kinetic_energy_and_motion": "B 89%"}, {"frequency_cm-1": 529, "symmetry": "Eg", "area_percent_of_strongest": 3, "kinetic_energy_and_motion": "B 60%, N 40%"}, {"frequency_cm-1": 550, "symmetry": "A1g", "area_percent_of_strongest": 5, "kinetic_energy_and_motion": "N 71%, B 16%"}, {"frequency_cm-1": 585, "symmetry": "Eg", "area_percent_of_strongest": 2, "kinetic_energy_and_motion": "B 96%"}, {"frequency_cm-1": 637, "symmetry": "Eg", "area_percent_of_strongest": "<1", "kinetic_energy_and_motion": "B 99%"}, {"frequency_cm-1": 700, "symmetry": "A1g", "area_percent_of_strongest": "<1", "kinetic_energy_and_motion": "B 100%"}, {"frequency_cm-1": 760, "symmetry": "Eg", "area_percent_of_strongest": 4, "kinetic_energy_and_motion": "B 100%"}, {"frequency_cm-1": 780, "symmetry": "A1g", "area_percent_of_strongest": "<1", "kinetic_energy_and_motion": "B 89%"}, {"frequency_cm-1": 802, "symmetry": "Eg", "area_percent_of_strongest": "<1", "kinetic_energy_and_motion": "B 95%"}, {"frequency_cm-1": 813, "symmetry": "A1g", "area_percent_of_strongest": 5, "kinetic_energy_and_motion": "B 95%"}, {"frequency_cm-1": 837, "symmetry": "Eg", "area_percent_of_strongest": 5, "kinetic_energy_and_motion": "B 92%"}, {"frequency_cm-1": 876, "symmetry": "Eg", "area_percent_of_strongest": 4, "kinetic_energy_and_motion": "B 100%"}, {"frequency_cm-1": 917, "symmetry": "A1g", "area_percent_of_strongest": 2, "kinetic_energy_and_motion": "B 100%"}, {"frequency_cm-1": 1056, "symmetry": "A1g", "area_percent_of_strongest": 14, "kinetic_energy_and_motion": "B 98%; stretches B–N"}, {"frequency_cm-1": 1095, "symmetry": "Eg", "area_percent_of_strongest": 10, "kinetic_energy_and_motion": "B 67%, N 33%; stretches B–N"}, {"frequency_cm-1": 1114, "symmetry": "Eg", "area_percent_of_strongest": 49, "kinetic_energy_and_motion": "B 92%"}, {"frequency_cm-1": 1210, "symmetry": "A1g", "area_percent_of_strongest": 100, "kinetic_energy_and_motion": "B 100%"}], "optical_modes_by_where_symmetry_allows_them": {"Raman": "8A1g + 11Eg", "infrared": "7A2u + 10Eu", "neither Raman nor infrared": "3A1u + 3A2g"}, "mean_electronic_permittivity": 6.92}, "ground_state": {"method": "r²SCAN", "program": "dft", "energy_above_hull_meV_per_atom": 0, "magnetic_order": "none"}, "notes_on_the_results": {"notes": ["With a least direct gap of only 1.92 eV in r²SCAN, the Raman strengths are rough, and in our test a gap of 1.2 eV gave ZnO the wrong strongest line. They grow fast as a gap narrows, so any error in the gap shows in them, and a laser of 2.33 eV that is near the real gap, or above it, gives other strengths, by resonance.", "A separate calculation of its harmonic spectrum, by frozen waves, found no imaginary mode at its own wavevectors."]}, "run_times": {"this_property": ["r²SCAN DFPT Γ-point phonons, permittivity and Born charges with their ground state (22 atoms, 108 k-points, 144-point k-mesh for the field's response in a reduced basis): 2.0 min on 16 vCPUs (AMD EPYC).", "r²SCAN DFPT Raman tensors and χ⁽²⁾ with their ground state (22 atoms, 5×5×5 k-mesh, 8×8×8 k-mesh for the field's response in a reduced basis): 6.6 min on 16 vCPUs (AMD EPYC).", "Together these used 2.3 vCPU-hours."]}}